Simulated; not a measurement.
{"formula": "Sc6Si2C", "space_group": "Fm-3m", "property": "a calculation that gave no result", "of": {"calculation": "the spins' linear response", "settings": {"transition": "Curie", "functional": "r2SCAN"}}, "method": {"name": "the spins' linear response, for the crystal as relaxed in r²SCAN", "program": "dft"}, "caution": "The crystal's structure or ground state is in some doubt; see the notes after the results.", "structure": {"cell": {"a": 8.763}, "sites": [["Sc", "24e", 0.2485, 0, 0], ["Si", "8c", 0.25, 0.25, 0.25], ["C", "4a", 0, 0, 0]], "relaxed_in": "r²SCAN", "starting_structure": "a calculated one from the Alexandria database"}, "ground_state": {"method": "r²SCAN", "program": "dft", "energy_above_hull_meV_per_atom": 107, "magnetic_order": "ferromagnetic", "kind_of_order_is_decided_in_this_method": false}, "notes_on_the_results": {"notes": ["The calculation in r²SCAN gave no ordering temperature. In this calculation the moments die, so there is nothing to couple.", "The remaining notes are on the crystal's structure and ground state.", "The magnetic order is undecided, since the lowest states are too close to rank with confidence. DFT often gives a metal weak moments that the real one lacks, so this one's may not be real."]}, "run_times": {"this_calculation": ["r²SCAN single point (9 atoms, 5×5×5 k-mesh, spin-polarised, light settings): 11 s on 4 vCPUs (Intel Xeon)."]}}